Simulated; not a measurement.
{"formula": "La3YGe2", "space_group": "Immm", "property": "magnetic ground state among collinear orders", "method": {"name": "r²SCAN", "program": "dft", "known_error": "On metals with no moment on V to Ni or in an f shell in our tests, it told rightly whether a magnet has a net moment or is an antiferromagnet in 4 of 7, gave moments to 7 of 18 that have no magnetic order, and made weak magnets' moments several times too large. Its competing phases and elements may have used any of our builds. Put on one zero, their energies agreed within 0.13 meV per atom in nine of ten, but about one magnetic run in fifty ended in another state."}, "notes": ["The moments are spins alone, and a site's is that within a sphere whose radius is about 0.4 of its atom's shortest bond.", "A label such as La2 counts that element's sites, in the structure's order.", "r²SCAN can give a metal moments that are too large, or that the real one lacks, and can choose the wrong order."], "caution": "Some of these results are doubtful; see the notes after them.", "structure": {"cell": {"a": 4.51, "b": 4.687, "c": 16.816}, "sites": [["La", "2a", 0, 0, 0], ["La", "4j", 0.5, 0, 0.1824], ["Y", "2c", 0.5, 0.5, 0], ["Ge", "4j", 0.5, 0, 0.3707]], "relaxed_in": "r²SCAN", "starting_structure": "a calculated one from the Alexandria database"}, "values": {"magnetic_order": "antiferromagnetic", "kind_of_order_is_decided_in_this_method": true, "net_moment_μB_per_formula_unit": 0.0, "site_moments_μB": {"La2": [0.2, -0.2], "Ge": [0.03, -0.03]}, "list_of_orders": [{"order": "the ground state's order (spins opposed in all of the La2–La2 pairs at 6.16 Å)", "energy_meV_per_magnetic_atom": -5.0}, {"order": "parallel spins", "energy_meV_per_magnetic_atom": 0}, {"order": "spins opposed in all of the La2–La2 pairs at 6.16 Å (0.2 μB on only half of the La)", "energy_meV_per_magnetic_atom": 11.6}, {"order": "no moments", "energy_meV_per_magnetic_atom": 36}]}, "ground_state": {"method": "r²SCAN", "program": "dft", "energy_above_hull_meV_per_atom": 62}, "notes_on_the_results": {"notes": ["By their coarse meshes of k-points, the list's energies can be several meV off.", "Spins are parallel out to 4.69 Å, and opposed in all of the La2–La2 pairs at 6.13 Å and in none at 6.50 Å. The spins form (001) layers 2.3 to 6.1 Å apart, two up and two down.", "This is the lowest state found from 12 collinear starts. The list's distances and energies, per magnetic atom, are from rougher runs with fewer k-points, on the structure relaxed from parallel spins. With the two compared states relaxed and with the full k-points, this state lies 7.1 meV per magnetic atom below parallel spins. The atoms that count as magnetic here are 2/3 of the La."]}}